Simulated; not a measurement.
{"formula": "CaZnOS", "space_group": "P6_3mc", "property": "relaxed structure and ground state", "method": {"name": "rVV10", "program": "VASP 6.6.1", "in_general": "The crystal is relaxed with density functional theory in VASP, a plane-wave PAW code, using rVV10, a nonlocal van der Waals functional, with spin. DFT starts from a learned potential's guess (PET-MAD or PET-OMat) where that lies near the starting structure, and from the starting structure too where the guess goes far. A few collinear magnetic orders are tried wherever a moment survives, and the relaxation keeps the starting symmetry unless such an order lowers it. All this is at 0 K, for perfectly ordered crystals, without zero-point energy, spin–orbit coupling or a Hubbard U. VASP gives the energies, forces and stresses, and our own optimiser moves the atoms and the cell, with the stress corrected for the finite cutoff."}, "structure": {"cell": {"a": 3.775, "c": 11.477}, "sites": [["Ca", "2b", "1/3", "2/3", 0], ["Zn", "2a", 0, 0, 0.2294], ["O", "2a", 0, 0, 0.061], ["S", "2b", "1/3", "2/3", 0.3134]], "relaxed_in": "rVV10", "starting_structure": "a calculated one from the Materials Project", "before_relaxation": {"space_group": "P6_3mc", "cell": {"a": 3.779, "c": 11.515}, "sites": [["Ca", "2b", "1/3", "2/3", 0], ["Zn", "2a", 0, 0, 0.2287], ["O", "2a", 0, 0, 0.0609], ["S", "2b", "1/3", "2/3", 0.3107]]}}, "values": {"volume_Å3_per_atom": 17.7, "density_g_per_cm3": 3.6, "formation_energy_eV_per_atom": -2.01, "band_gap_eV": 2.51, "least_direct_gap_eV": 2.51, "magnetic_order": "none"}, "notes_on_the_results": {"notes": ["Relaxed CaZnOS: space group P6_3mc, 8 atoms in the primitive cell, 17.70 Å³ per atom, 3.60 g/cm³", "Neighbours: Ca has 3 O at 2.29 Å and 3 S at 3.06 Å [CaO₃S₃ octahedron, angles 76 to 111°; 1 more S at 3.60 Å]. Zn has 1 O at 1.93 Å and 3 S at 2.38 Å [ZnOS₃ tetrahedron, angles 105 to 114°]. O has 1 Zn at 1.93 Å and 3 Ca at 2.29 Å. S has 3 Zn at 2.38 Å and 3 Ca at 3.06 Å. The shortest Ca–Zn distance is 3.42 Å, Ca–Ca 3.77 Å and Zn–Zn 3.77 Å.", "Formation energy: −2.010 eV per atom, from fcc Ca (space group Fm-3m), hcp Zn (space group P6_3/mmc), O₂ molecules and orthorhombic S₈ (space group Fddd).", "Magnetism: no moments survive from a start with parallel spins.", "Band gap (rVV10): 2.51 eV, direct, at Γ."]}, "run_times": {"this_calculation": ["VASP, rVV10 single point, 2 runs (8 atoms): 44 s (192 k-points) and 3.7 min (50 k-points, spin-polarised, light settings) on 16 vCPUs (AMD EPYC).", "The learned potential PET-OMat, finite-difference Hessian to precondition DFT's relaxation (8 atoms): 8 s on 4 vCPUs (Intel Xeon).", "VASP, rVV10 relaxation (8 atoms, 50 k-points, 3 steps): 1.7 min on 16 vCPUs (AMD EPYC).", "VASP, rVV10 single point with band energies (8 atoms, 72 k-points, bands at 66 k-points): 77 s on 16 vCPUs (AMD EPYC).", "Together these used 2.0 vCPU-hours."]}}